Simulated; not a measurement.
{"formula": "AgSnSeF", "space_group": "P4/nmm", "property": "Bader charges", "method": {"name": "r²SCAN, with Bader's analysis of the density", "program": "our DFT code", "known_error": "In our tests on over 100 crystals, our DFT code's and VASP's mean charges of an element differed by 0.01 e in the median, and by about 0.3 e at most, in perchlorates, where our DFT code's match a calculation with all the electrons."}, "notes": ["A Bader charge is not an oxidation state: in a salt it's usually smaller, and in an alloy it also counts how the atoms share the space.", "Our own script averages the atoms' charges, and gives any maximum of the density on a bond between two like atoms of a non-metal or metalloid to those atoms.", "The values leave out spin–orbit coupling.", "The remaining notes are on the crystal's structure and ground state.", "r²SCAN puts Cu's and Ag's filled d levels too high, so such a compound's gap is typically 0.6 to 1.1 eV too narrow, and can close."], "values": {"mean_charges_e": {"Ag": 0.26, "Sn": 1.36, "Se": -0.8, "F": -0.83}, "mean_basin_volumes_Å3": {"Ag": 18.4, "Sn": 20.2, "Se": 26.2, "F": 13.2}}, "structure": {"origin_choice": 2, "cell": {"a": 4.059, "c": 9.476}, "sites": [["Ag", "2a", 0.75, 0.25, 0], ["Sn", "2c", 0.25, 0.25, 0.3452], ["Se", "2c", 0.25, 0.25, 0.7984], ["F", "2b", 0.75, 0.25, 0.5]], "relaxed_in": "r²SCAN", "starting_structure": "a calculated one from the Open Quantum Materials Database"}, "ground_state": {"method": "r²SCAN", "program": "our DFT code", "energy_above_hull_meV_per_atom": 87, "magnetic_order": "none"}, "run_times": {"this_property": ["Our DFT code, r²SCAN single point with Bader charges (8 atoms, 256 k-points): 10 s on 4 vCPUs (AMD EPYC)."]}}